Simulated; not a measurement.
{"formula": "Y2Cr2Ni15", "space_group": "R-3m", "property": "electric field gradients and quadrupole couplings", "method": {"name": "r²SCAN", "program": "our DFT code", "known_error": "In our tests on 74 crystals, none a known magnet or with a U, 83 quadrupole couplings lay typically 10% from the measured ones, but small ones can be far off, and in four salts with nearly degenerate d orbitals Fe's Mössbauer splittings were mostly 1.6 to 3 times too large."}, "notes": ["The gradients are for atoms at rest. Vzz is the tensor's principal value of largest size. A coupling is the size of eQVzz/h, for the isotope's tabulated quadrupole moment Q (Stone, IAEA, INDC(NDS)-0833, 2021). A site's number counts its element's sites in the structure's order.", "The remaining notes are on the crystal's structure and ground state.", "r²SCAN puts the magnetic metals Cr, Fe and Co too low in energy beside many of their compounds, so one that has been made can seem unstable, most of all where that element is among its competing phases.", "r²SCAN can give a metal moments that are too large, or that the real one lacks, and can choose the wrong order."], "caution": "Some of these results are doubtful; see the notes after them.", "values": {"sites": {"Y": {"Vzz_1e21_V_per_m2": 4.92, "asymmetry": 0.0}, "Cr": {"Vzz_1e21_V_per_m2": 3.98, "asymmetry": 0.0, "Vzz_axis": "along c (towards a neighbouring Cr)", "isotope": "53Cr", "quadrupole_coupling_size_MHz": 14.4, "highest_NQR_line_MHz": 7.21}, "Ni1": {"Vzz_1e21_V_per_m2": 0.48, "asymmetry": 0.11, "isotope": "61Ni", "quadrupole_coupling_size_MHz": 1.89, "highest_NQR_line_MHz": 0.949}, "Ni2": {"Vzz_1e21_V_per_m2": 0.91, "asymmetry": 0.49, "isotope": "61Ni", "quadrupole_coupling_size_MHz": 3.56, "highest_NQR_line_MHz": 1.85}, "Ni3": {"Vzz_1e21_V_per_m2": -1.54, "asymmetry": 0.38, "isotope": "61Ni", "quadrupole_coupling_size_MHz": 6.04, "highest_NQR_line_MHz": 3.09}}}, "structure": {"cell": {"a": 8.25, "c": 12.069}, "sites": [["Y", "6c", 0, 0, 0.3436], ["Cr", "6c", 0, 0, 0.0904], ["Ni", "9d", 0.5, 0, 0.5], ["Ni", "18f", 0.301, 0, 0], ["Ni", "18h", 0.1664, 0.8336, 0.1761]], "relaxed_in": "r²SCAN", "starting_structure": "a calculated one from the Alexandria database"}, "ground_state": {"method": "r²SCAN", "program": "our DFT code", "energy_above_hull_meV_per_atom": 21, "magnetic_order": "ferrimagnetic"}, "notes_on_the_results": {"notes": ["By Löwdin's projections, Cr's d orbitals hold 5.18 electrons, and dxy + dx²−y² − (dxz + dyz)/2 − dz² is −0.10, with z along the axis of Vzz. These counts move charge from anions to cations, so they compare only between sites with like neighbours, and to about 0.03 electron. A positive imbalance makes Vzz more positive, but uneven p orbitals, which aren't counted, often outweigh it.", "The gradient at Ni1, Ni2 and Ni3 is less sure than the known error says. In our repeats of gradients over 0.3 × 10²¹ V/m² that passed our other checks, our DFT code's and VASP's sizes differed by over a quarter at 17 of 48 sites of Ni and 12 of 44 of Ir, against 4% of all others.", "At Y, Ni1, Ni2 and Ni3, a coarser mesh of k-points may change the gradient by up to a quarter, or by 0.04 × 10²¹ V/m² where it is small.", "The gradients are those of the magnetic state, whose order, uneven filling of the orbitals or slight distortion can give a site a gradient or an asymmetry that the structure's symmetry forbids. Where it makes a site's atoms differ, the largest is given. Vzz runs from +3.45 to +3.98 at Cr and from −1.54 to +1.35 at Ni3. An NQR line leaves out the hyperfine field of that order, which would split it.", "The remaining notes are on the crystal's structure and ground state.", "In its magnetic order, a distortion shifts atoms by up to 0.01 Å, which is averaged out in the structure that is given."]}, "run_times": {"this_property": ["Our DFT code, r²SCAN single point with electric field gradients, 2 runs (19 atoms, spin-polarised): 3.2 min (400 k-points) and 6.9 min (864 k-points) on 16 vCPUs (Intel Xeon).", "Our DFT code, r²SCAN single point (19 atoms, 432 k-points, spin-polarised): 3.4 min on 16 vCPUs (Intel Xeon).", "Together these used 3.6 vCPU-hours."]}}